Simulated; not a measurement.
{"formula": "Ti2Co2Pt2ZnAl", "space_group": "P-4m2", "property": "magnetic ground state among collinear orders", "method": {"name": "r²SCAN", "program": "dft", "known_error": "On metals of V to Ni other than oxides and halides in our tests, it told rightly whether a magnet has a net moment or is an antiferromagnet in 82 of 96, made strong magnets' net moments 14% too large on average, and gave moments to 13 of 22 that have no magnetic order. Its competing phases and elements may have used any of our builds. Put on one zero, their energies agreed within 0.13 meV per atom in nine of ten, but about one magnetic run in fifty ended in another state."}, "notes": ["The moments are spins alone, and a site's is that within a sphere whose radius is about 0.4 of its atom's shortest bond.", "The values with spin–orbit coupling rest on a further run, with no atom moved and the spins started along c. All the others leave it out.", "Plain r²SCAN's moments in the antiferromagnetic metals that we tested were about right where the measured ones are large, but 1 to 2 μB too high where those are about 2 μB or less. Plain r²SCAN also gives moments, small or large, to many metals that have no magnetic order."], "caution": "Some of these results are doubtful; see the notes after them.", "structure": {"cell": {"a": 4.277, "c": 6.055}, "sites": [["Ti", "1a", 0, 0, 0], ["Ti", "1c", 0.5, 0.5, 0.5], ["Co", "2g", 0, 0.5, 0.2491], ["Pt", "2g", 0, 0.5, 0.7441], ["Zn", "1b", 0.5, 0.5, 0], ["Al", "1d", 0, 0, 0.5]], "relaxed_in": "r²SCAN", "starting_structure": "a calculated one from the Open Quantum Materials Database"}, "values": {"magnetic_order": "antiferromagnetic", "kind_of_order_is_decided_in_this_method": true, "net_moment_μB_per_formula_unit": 0.0, "site_moments_μB": {"Co": [1.66, -1.66], "Pt": [0.05, -0.05]}, "with_spin_orbit": {"sizes_of_spin_moments_μB": {"Co": 1.66}}, "without_it_on_the_same_k_points": {"sizes_of_spin_moments_μB": {"Co": 1.66}}, "list_of_orders": [{"order": "the ground state's order (spins opposed in 2/3 of the Co–Co pairs at 4.28 Å and none at 6.05 Å)", "energy_meV_per_magnetic_atom": -23}, {"order": "parallel spins", "energy_meV_per_magnetic_atom": 0}, {"order": "spins opposed in 2/3 of the Co–Co pairs at 4.28 Å and 1/3 at 6.05 Å", "energy_meV_per_magnetic_atom": 22}, {"order": "spins opposed in 1/3 of the Co–Co pairs at 4.28 Å and 1/3 at 6.05 Å", "energy_meV_per_magnetic_atom": 32}]}, "ground_state": {"method": "r²SCAN", "program": "dft", "energy_above_hull_meV_per_atom": 0}, "notes_on_the_results": {"notes": ["By their coarse meshes of k-points, the list's energies can be several meV off.", "Spins are opposed in 2/3 of the Co–Co pairs at 4.28 Å and in none at 6.05 Å. The spins form alternating (001) layers, 3.0 Å apart.", "This is the lowest state found from nine collinear starts. The list's distances and energies, per Co, are from rougher runs with fewer k-points, on the structure relaxed from parallel spins. With the full k-points, and relaxed only where that promised a gain, this state lies 21 meV per Co below parallel spins. Relaxing this order promised next to no gain, so its structure is the one to which the parallel start relaxed. The list leaves out further states, from +71 up."]}}